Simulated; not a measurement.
{"formula": "LaOF", "space_group": "P4/nmm", "property": "point defect", "of": {"defect": "Mg on La's site"}, "method": {"name": "r²SCAN supercell at one k-point, searched from several starting structures in PBEsol, corrected for its size, and set against HSE06's band edges", "program": "VASP 6.6.1, with our DFT code for the band edges and the permittivity, and pydefect 0.10.1 for the correction", "known_error": "Twenty-four acceptors' levels were 0.26 eV from measured ones on average, and mostly too deep, and localised holes were up to 0.8 eV too deep; formation energies were 0.5 eV off for Schottky and Frenkel pairs, nearly all in halides, and a like calculation of neutral oxygen vacancies was 0.8 eV off."}, "notes": ["Charges from +1 to −1 were calculated, in a supercell of 48 atoms whose images lie 10.0 Å apart. There, at one mean-value k-point, away from Γ, VASP relaxed six defect structures with PBEsol, and then, with r²SCAN, the best at each charge that the defect held. A relaxation stops, often at its first step in the second functional, once it is predicted to gain under 4 meV more in the first or 8 meV in the second, and that gain is counted. One that runs out of steps may have up to 50 meV left. The size correction (after Kumagai and Oba) uses a static permittivity of 11.1 to 15.7 by axis.", "Places off the site weren't searched at a charge of −1, and so small an ion may lie lower at one. Only the nearest neighbours are listed, so longer bonds may be left out. HSE06 often makes so wide a gap too narrow, by a few tenths of an eV or, in the widest, by over 2 eV, so levels may lie further from one edge or both than is given, and one just inside the true gap may be missed. The edges' error also passes into the formation energies of charged states, and of those with a shallow or localised carrier.", "The remaining notes are on the crystal's structure and ground state.", "The gap in r²SCAN is typically 20 to 30% too narrow, by our tests."], "caution": "Some of these results are doubtful; see the notes after them.", "structure": {"origin_choice": 2, "cell": {"a": 4.076, "c": 5.827}, "sites": [["La", "2c", 0.25, 0.25, 0.2156], ["O", "2a", 0.75, 0.25, 0], ["F", "2b", 0.75, 0.25, 0.5]], "relaxed_in": "r²SCAN", "starting_structure": "a calculated one from the Materials Project"}, "values": {"host_band_gap_eV": 6.36, "stable_charges": [0, -1], "further_charges_may_be_stable": true, "transition_levels": [{"charges": "0/-1", "above_valence_band_eV": 1.26, "below_conduction_band_eV": 5.1, "kind": "hole localised at the defect"}], "formation_energy_with_fermi_level_at_valence_band_top_eV": {"0": 2.65, "-1": 3.92}, "formation_energy_with_fermi_level_in_mid_gap_eV": 0.73, "growth_for_these_energies": {"favours_the_defect": "most", "chemical_potentials_from_elements_at_0_K_eV": {"Mg": -4.85, "La": -8.04}, "in_equilibrium_with": ["O₂ gas at 1000 K and 1 bar", "solid MgF₂ from the Materials Project", "solid MgO from the Materials Project"]}, "unpaired_electrons": {"0": 1, "-1": 0}, "capture_of_a_carrier": {"charge_before": 0, "captures": "electron", "zero_phonon_line_eV": 5.1, "relaxation_energy_eV": 1.57, "mean_phonon_energy_meV": 50, "huang_rhys_factor": 31.4, "classical_barrier_to_nonradiative_capture_eV": 1.99, "emission_peak_if_radiative_eV": 3.53, "emission_width_at_300_K_eV": 0.76}}, "ground_state": {"method": "r²SCAN", "program": "our DFT code", "energy_above_hull_meV_per_atom": 0, "magnetic_order": "none"}, "notes_on_the_results": {"notes": ["Aligned by the mean electrostatic potential, HSE06's valence-band top lies 0.66 eV below r²SCAN's, and its conduction-band bottom 0.63 eV above r²SCAN's, whose gap is 5.08 eV with the supercell's settings. Unless it is said below, a deep level stays put while those edges move, so its depth changes by that edge's shift.", "At the level (0/−1) the hole is localised on a pair of O that were 2.80 Å apart. Its energy is taken from the orbital that it empties, in the distorted cell with that orbital filled, since r²SCAN would spread it out, and moves with the valence-band top from r²SCAN to HSE06. It isn't known whether the defect can turn positive, since no starting structure put a second hole into the first one's distortion.", "At a charge of −1, it has 4 O at 2.04 Å, where La had 4 O at 2.39 Å and 4 F at 2.63 Å (of which 4 F are now 3.35 to 3.41 Å away), and lies 0.8 Å off the site. At a charge of 0 the defect has the localised hole. It is shared by two O, which close from 2.80 to 2.42 Å and hold 41% of its orbital each.", "At a charge of 0 the defect can capture an electron from the conduction-band bottom, which frees 5.10 eV. The atoms then move, by 2.7 amu^½ Å in mass-weighted distance, and give 1.57 eV to phonons, so the emission peaks at 3.53 eV. Of that relaxation, 0.50 eV is the correction for the cell's size, mostly for the ions' polarisation beyond it. The motion and its forces are only those within the cell. By the forces that set off that motion, the phonons' mean energy is 50 meV, and so the Huang–Rhys factor is 31. That makes the band 0.66 eV wide at half its height in the cold, and 0.76 eV at 300 K. The two states' parabolas cross 2.0 eV up, which is the classical barrier to capture without light. Any error in HSE06's gap passes into these energies. Stiff modes rule the phonons' mean energy, so the Huang–Rhys factor is a lower bound. In our tests in GaN, this method's emission peaks were 0.15 to 0.9 eV too low.", "Much of the conduction-band bottom lies on La, whose 4f levels r²SCAN misplaces, so the defect's levels are less sure than usual.", "By this method a hole also traps itself in the perfect crystal, by 0.68 eV, so no more than the rest of its depth binds it to the defect.", "F₂ and O₂ are taken as no richer than at 1000 K and 1 bar, and all else is at 0 K. With the Fermi level less than 2.45 eV below the conduction-band bottom its energy is below zero, so it would form until it had pushed the Fermi level back."]}, "run_times": {"this_property": ["Our DFT code, r²SCAN single point (6 atoms, 96 k-points): 8 s on 4 vCPUs (Intel Xeon).", "Our DFT code, HSE06 single point with band energies (6 atoms, 64 k-points, bands at 4 k-points): 23 s on 16 vCPUs (AMD EPYC).", "Our DFT code, r²SCAN single point with band energies (6 atoms, 245 k-points, bands at 4 k-points): 9 s on 4 vCPUs (Intel Xeon).", "Our DFT code, r²SCAN DFPT Γ-point phonons, permittivity and Born charges with their ground state (6 atoms, 96 k-points, further k-points of its own for the field's response): 34 s on 4 vCPUs (Intel Xeon).", "pydefect, finite-size charge corrections, 13 runs: 2 to 3 s each on 4 vCPUs, summing to 35 s.", "Its runs, timed or not, include those on the perfect crystal, and any on an element, but not those behind its hull of competing phases."]}}